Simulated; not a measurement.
{"material": "Ca5Pt3", "space_group": "I4/mcm (140)", "method": "Plane-wave PAW DFT in our DFT code, on a perfect, fully ordered crystal, which may really be disordered, or stable only at another pressure or temperature. The main method, r²SCAN, relaxed it at 0 K within its space group, and searched its primitive cell for a lower electronic or magnetic state. Its Fermi surface is in r²SCAN, PBEsol, LAK (the meta-GGA of Lebeda, Aschebrock and Kümmel), HSE06 and r²SCAN with spin–orbit coupling, all from that structure and any moments, with no further search. Spin–orbit coupling is left out unless it's named. The interpolated bands were cut into sheets at a row of energies, for a thermal mean at 295 K, and Chambers's formula was summed over the electrons' semiclassical orbits on them, without magnetic breakdown. Except in any section on phonons, the scattering isn't calculated. Every state is assumed to have either the same mean free path λ or the same relaxation time, whose size then cancels from the weak-field Hall coefficient. In PBEsol the sheets are the program's coarser ones, since the run with the usual ones failed. The Hall tensors for assumed scattering in PBEsol, at 295 K, and any bands' parts of them, come instead from further runs, in which our own code summed the weak-field limit of Chambers's formula over the sheets' triangles, with no orbits. Those sheets were cut at the usual accuracy.", "definitions": "The Hall tensor R is that of E = (R B) × J, and is negative for electrons. Its mean is a third of its trace. The Hall density is 1/|eR|, from that mean, and counts the carriers only for a single round pocket. ρλ is the resistivity times an equal path, and its mean is that of the mean conductivity. The Hall mobility is the size of the mean R over the mean resistivity, so in an anisotropic metal it mixes directions. It's left out where the anisotropy is extreme, or puts it above the mobility for every choice of axes. The ballistic conductance is per area of the named plane. x lies along a, y in the plane of a and b, and z at right angles to both.", "tests": "Our tests, as shares of a Hall tensor's largest component (or of 0.5e-10 m³/C, if that is more), for assumed scattering: in the main method, finer meshes and sheets moved about 4,000 metals' tensors at 0 K by a median 0.3%, about one in 100 by over 10%, and the worst by 56%. Our own sum over the triangles stands in for the orbits where the usual sheets failed, where ρλ differs over tenfold between directions, or where the tensors at 0 and 295 K lie very far apart. In PBEsol, VASP with BoltzTraP2 repeated 131 cells of up to 8 atoms within a median 2.5% for equal paths and 5% for equal times, though a tenth were over about 20% off, and the worst 73%. The finer settings moved the mean transverse magnetoresistance at 100 T nm by a median 0.3% of itself and up to 20%, where it's over 0.001%. HSE06's k-mesh is twice as coarse as the others', and neither it nor the phonons' meshes were tested.", "lab_check": "Our Hall coefficients missed their lab check, which was fixed beforehand for equal paths. In 15 nonmagnetic compounds at room temperature, two of them silicides and none an aluminide, the main method's differed from the measured ones by a median 59%, with one sign wrong, and 5 of 14 elements' signs were wrong too. For equal times the compounds' differed by 57%, with no sign wrong. With the phonons' own scattering they differed by 39%, with no sign wrong, in the 14 that gave a value. Most of the measurements are of films or were read off figures, and three doubtful ones were left out. Other studies of three of our worst misses, which we looked for only afterwards, differ from those used by up to tenfold and lie nearer to ours, so these figures may overstate our errors up to twofold.", "series": ["The Ca–Pt system: Hall coefficients", "Crystals in I4/mcm with 2+8 Ca and 2+4 X in the primitive cell: Hall coefficients"], "doubts": ["Some of these results are doubtful; see the notes after them."], "with_the_phonons'_scattering": "Its phonons weren't calculated, so its stability is unchecked too.", "Hall_coefficient_at_295_K_for_assumed_scattering_1e-10_m3_C": {"r²SCAN": {"equal_mean_free_paths": {"field along a": 0.564, "field along c": 0.651, "mean": 0.593}, "equal_relaxation_times": {"field along a": 2.81, "field along c": 2.49, "mean": 2.7}}, "PBEsol": {"equal_mean_free_paths": {"field along a": 0.893, "field along c": 1.28, "mean": 1.02}, "equal_relaxation_times": {"field along a": 2.86, "field along c": 2.84, "mean": 2.85}}, "LAK": {"equal_mean_free_paths": {"field along a": 1.13, "field along c": 1.57, "mean": 1.27}, "equal_relaxation_times": {"field along a": 3.33, "field along c": 2.93, "mean": 3.2}}, "HSE06": {"equal_mean_free_paths": {"field along a": -0.423, "field along c": -3.73, "mean": -1.52}, "equal_relaxation_times": {"field along a": 1.92, "field along c": -2.51, "mean": 0.439}}, "r²SCAN with spin–orbit coupling": {"equal_mean_free_paths": {"field along a": 0.636, "field along c": 6.0, "mean": 2.42}, "equal_relaxation_times": {"field along a": 5.31, "field along c": 10.7, "mean": 7.12}}}, "its_mean_for_equal_paths": {"sign": "The methods disagree on its sign.", "range_across_methods_1e-10_m3_C": 3.94, "as_percent_of_their_mean_size": 290.0, "equal_times_give_the_opposite_sign_in": ["HSE06"]}, "from_that_mean": {"r²SCAN": {"sign": "as of holes", "Hall_density_1e22_per_cm3": 10.5, "Hall_density_per_atom": 2.55, "Hall_mobility_for_each_nm_of_path_cm2_V_s": 0.174}, "PBEsol": {"sign": "as of holes", "Hall_density_1e22_per_cm3": 6.1, "Hall_density_per_atom": 1.48, "Hall_mobility_for_each_nm_of_path_cm2_V_s": 0.301}, "LAK": {"sign": "as of holes", "Hall_density_1e22_per_cm3": 4.9, "Hall_density_per_atom": 1.19, "Hall_mobility_for_each_nm_of_path_cm2_V_s": 0.373}, "r²SCAN with spin–orbit coupling": {"sign": "as of holes", "Hall_density_1e22_per_cm3": 2.58, "Hall_density_per_atom": 0.624, "Hall_mobility_for_each_nm_of_path_cm2_V_s": 0.652}}, "by_band_in_r²SCAN_for_equal_paths": {"about": "The bands near the Fermi level, upwards in energy, but for those with next to no part. Two that a screw axis sticks together on a face of the zone count as one.", "bands": [{"percent_of_the_conductivity": 0.6, "part_of_the_mean_Hall_coefficient_1e-10_m3_C": 0.837}, {"percent_of_the_conductivity": 49.6, "part_of_the_mean_Hall_coefficient_1e-10_m3_C": 14.7}, {"percent_of_the_conductivity": 49.7, "part_of_the_mean_Hall_coefficient_1e-10_m3_C": -14.9}, {"percent_of_the_conductivity": 0.0, "part_of_the_mean_Hall_coefficient_1e-10_m3_C": -0.054}]}, "magnetoresistance": {"about": "The rise of the resistivity in a field, in % and to no finer than 0.001, for equal paths. It depends only on the field times the path. A mean is over fields and currents along x, y and z. These values have no lab check.", "transverse_mean": {"r²SCAN": {"100 T nm": 2.9, "1000 T nm": 86.0}, "PBEsol": {"100 T nm": 2.9, "1000 T nm": 85.0}, "LAK": {"100 T nm": 2.9, "1000 T nm": 85.0}, "HSE06": {"100 T nm": 2.9, "1000 T nm": 91.0}, "r²SCAN with spin–orbit coupling": {"100 T nm": 2.1, "1000 T nm": 80.0}}, "longitudinal_mean": {"r²SCAN": {"100 T nm": 1.2, "1000 T nm": 26.0}, "PBEsol": {"100 T nm": 1.2, "1000 T nm": 26.0}, "LAK": {"100 T nm": 1.3, "1000 T nm": 26.0}, "HSE06": {"100 T nm": 1.2, "1000 T nm": 24.0}, "r²SCAN with spin–orbit coupling": {"100 T nm": 0.84, "1000 T nm": 24.0}}, "in_r²SCAN_at_100_T_nm": {"field along x": {"current along x": 1.6, "current along y": 3.2, "current along z": 2.0}, "field along y": {"current along x": 3.2, "current along y": 1.6, "current along z": 2.0}, "field along z": {"current along x": 3.4, "current along y": 3.4, "current along z": 0.5}}}, "Fermi_surface": {"r²SCAN": {"rho_lambda_1e-16_ohm_m2": {"along a": 38.6, "along c": 27.8, "mean": 34.1}, "mean_speed_1e5_m_s": 4.94, "ballistic_conductance_1e15_S_m2": {"(001)": 0.255, "(100)": 0.203, "(110)": 0.203, "(101)": 0.241, "(111)": 0.231}}, "PBEsol": {"rho_lambda_1e-16_ohm_m2": {"along a": 37.8, "along c": 28.2, "mean": 34.0}, "mean_speed_1e5_m_s": 4.62, "ballistic_conductance_1e15_S_m2": {"(001)": 0.252, "(100)": 0.205, "(110)": 0.207, "(101)": 0.239, "(111)": 0.231}}, "LAK": {"rho_lambda_1e-16_ohm_m2": {"along a": 39.4, "along c": 27.0, "mean": 34.2}, "mean_speed_1e5_m_s": 5.01, "ballistic_conductance_1e15_S_m2": {"(001)": 0.261, "(100)": 0.201, "(110)": 0.2, "(101)": 0.244, "(111)": 0.233}}, "HSE06": {"rho_lambda_1e-16_ohm_m2": {"along a": 34.4, "along c": 28.2, "mean": 32.0}, "mean_speed_1e5_m_s": 5.79, "ballistic_conductance_1e15_S_m2": {"(001)": 0.262, "(100)": 0.228, "(110)": 0.224, "(101)": 0.248, "(111)": 0.24}}, "r²SCAN with spin–orbit coupling": {"rho_lambda_1e-16_ohm_m2": {"along a": 42.0, "along c": 30.2, "mean": 37.2}, "mean_speed_1e5_m_s": 4.68, "ballistic_conductance_1e15_S_m2": {"(001)": 0.234, "(100)": 0.187, "(110)": 0.186, "(101)": 0.221, "(111)": 0.212}}}, "at_0_K": {"Hall_coefficient_1e-10_m3_C": {"r²SCAN": {"equal_mean_free_paths": {"field along a": 0.249, "field along c": 0.868, "mean": 0.455}, "equal_relaxation_times": {"field along a": 2.58, "field along c": 1.97, "mean": 2.37}}}, "largest_change_of_a_component_with_finer_meshes_and_sheets_in_r²SCAN": {"equal_mean_free_paths": {"1e-10_m3_C": 0.004, "percent_of_the_largest_component": 0.5}, "equal_relaxation_times": {"1e-10_m3_C": 0.015, "percent_of_the_largest_component": 0.6}}}, "copper_calculated_likewise": {"Hall_coefficient_at_295_K_1e-10_m3_C": {"with_the_phonons'_scattering": {"r²SCAN": -0.399, "PBEsol": -0.389, "RPBE": -0.477}, "equal_mean_free_paths": {"r²SCAN": -0.357, "PBEsol": -0.358, "LAK": -0.35, "HSE06": -0.375}, "equal_relaxation_times": {"r²SCAN": -0.452, "PBEsol": -0.453, "LAK": -0.444, "HSE06": -0.472}}, "transverse_magnetoresistance_at_100_T_nm_percent": {"r²SCAN": 0.027, "PBEsol": 0.027, "LAK": 0.027, "HSE06": 0.028}}, "structure_in_r²SCAN": {"conventional_cell": {"lengths_A": [11.4151, 11.4151, 5.9484], "angles_deg": [90.0, 90.0, 90.0]}, "primitive_vectors_A": [[-5.7075, 5.7075, 2.9742], [5.7075, -5.7075, 2.9742], [5.7075, 5.7075, -2.9742]], "fractional_sites": [["Ca", 0.75, 0.25, 0.5], ["Ca", 0.25, 0.75, 0.5], ["Ca", 0.2107, 0.0833, 0.2941], ["Ca", 0.7893, 0.9167, 0.7059], ["Ca", 0.0833, 0.7893, 0.8726], ["Ca", 0.9167, 0.2107, 0.1274], ["Ca", 0.7107, 0.4167, 0.1274], ["Ca", 0.2893, 0.5833, 0.8726], ["Ca", 0.5833, 0.7107, 0.2941], ["Ca", 0.4167, 0.2893, 0.7059], ["Pt", 0.25, 0.25, 0.0], ["Pt", 0.75, 0.75, 0.0], ["Pt", 0.6553, 0.1553, 0.8106], ["Pt", 0.3447, 0.8447, 0.1894], ["Pt", 0.1553, 0.3447, 0.5], ["Pt", 0.8447, 0.6553, 0.5]]}, "notes_on_the_results": {"doubts": ["In HSE06 the program warned of a possible lower state, with a gap or unpaired spins, though true metals can get that warning too. None was searched for.", "In r²SCAN its bands' parts of the mean Hall coefficient for equal paths nearly cancel, so unequal scattering could change even its sign."]}, "run_times": ["r²SCAN relaxation of the crystal, with a search for lower electronic states, in our DFT code (16 atoms): 660 s on 32 vCPUs (AMD EPYC).", "r²SCAN Fermi sheets at 295 K, with their orbits in a magnetic field, in our DFT code (16 atoms): 496 s on 16 vCPUs (AMD EPYC).", "r²SCAN Fermi sheets at 0 K, with their orbits in a magnetic field, in our DFT code, 2 runs (16 atoms): 70 to 285 s each on 16 vCPUs (AMD EPYC, Intel Xeon).", "PBEsol Fermi sheets at 295 K, with their orbits in a magnetic field, in our DFT code, in which at least one calculation stopped for want of memory: 344 s on 16 vCPUs (Intel Xeon).", "PBEsol Fermi sheets at 295 K, with their orbits in a magnetic field, in our DFT code (16 atoms): 84 s on 16 vCPUs (Intel Xeon).", "LAK Fermi sheets at 295 K, with their orbits in a magnetic field, in our DFT code (16 atoms): 249 s on 16 vCPUs (AMD EPYC).", "HSE06 Fermi sheets at 295 K, with their orbits in a magnetic field, in our DFT code (16 atoms): 693 s on 16 vCPUs (Intel Xeon).", "r²SCAN with spin–orbit coupling Fermi sheets at 295 K, with their orbits in a magnetic field, in our DFT code (16 atoms): 335 s on 16 vCPUs (AMD EPYC).", "PBEsol Fermi sheets at 295 K, for the sum over their triangles, in our DFT code, 2 runs (16 atoms): 62 to 687 s each on 16 vCPUs (AMD EPYC, Intel Xeon)."]}